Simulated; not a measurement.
{"formula": "InSb2Se3", "space_group": "P-3m1", "property": "electric field gradients and quadrupole couplings", "method": {"name": "r²SCAN+rVV10", "program": "dft", "known_error": "These runs use's own PAW data, which differ from the ground state's."}, "notes": ["The gradients are for atoms at rest. Vzz is the tensor's principal value of largest size. A coupling is the size of eQVzz/h, for the isotope's tabulated quadrupole moment Q (Stone, IAEA, INDC(NDS)-0833, 2021). A site's number counts its element's sites in the structure's order.", "Spin–orbit coupling is left out, which can move the gradients at and beside In and Sb. In our tests it moved some heavy elements' by next to nothing, and Bi's in Bi₂Se₃ by over half.", "The remaining notes are on the crystal's structure and ground state.", "The ground state's two gaps alone don't show whether spin–orbit coupling has inverted the bands."], "caution": "Some of these results are doubtful; see the notes after them.", "values": {"sites": {"In": {"Vzz_1e21_V_per_m2": 7.75, "asymmetry": 0.0, "isotope": "115In", "quadrupole_coupling_size_MHz": 145, "highest_NQR_line_MHz": 24.1}, "Sb1": {"Vzz_1e21_V_per_m2": -1.15, "asymmetry": 0.0, "Vzz_axis": "along c", "isotope": "121Sb", "quadrupole_coupling_size_MHz": 15.1, "highest_NQR_line_MHz": 4.54}, "Sb2": {"Vzz_1e21_V_per_m2": -7.13, "asymmetry": 0.0, "Vzz_axis": "along c", "isotope": "121Sb", "quadrupole_coupling_size_MHz": 93.6, "highest_NQR_line_MHz": 28.1}, "Se1": {"Vzz_1e21_V_per_m2": -3.44, "asymmetry": 0.0}, "Se2": {"Vzz_1e21_V_per_m2": -9.99, "asymmetry": 0.0}, "Se3": {"Vzz_1e21_V_per_m2": 2.19, "asymmetry": 0.0}}}, "structure": {"cell": {"a": 4.046, "c": 23.286}, "sites": [["In", "2c", 0, 0, 0.1202], ["Sb", "2d", "1/3", "2/3", 0.2771], ["Sb", "2d", "1/3", "2/3", 0.5349], ["Se", "2c", 0, 0, 0.3428], ["Se", "2d", "1/3", "2/3", 0.0649], ["Se", "2d", "1/3", "2/3", 0.8024]], "relaxed_in": "r²SCAN+rVV10", "starting_structure": "a calculated one, made by putting other elements into a structure from the Materials Project or the Crystallography Open Database and relaxing it with the learned potential PET-OMat"}, "ground_state": {"method": "r²SCAN+rVV10", "program": "dft", "energy_above_hull_meV_per_atom": 26, "magnetic_order": "none"}, "notes_on_the_results": {"notes": ["At Sb1, a coarser mesh of k-points changes the gradient by 12%.", "By Löwdin's projections in the DFT code, Sb1's p orbital along the axis of Vzz holds 0.83 electrons, and the two across it 0.82 each on average; Sb2's p orbital along the axis of Vzz holds 1.13 electrons, and the two across it 1.00 each on average. These counts move charge from anions to cations, so they compare only between sites with like neighbours, and to about 0.03 electron. In our tests an imbalance of under 0.2 electron followed the gradient poorly.", "At In, Se1, Se2 and Se3, a coarser mesh of k-points may change the gradient by up to a quarter, or by 0.04 × 10²¹ V/m² where it is small.", "The remaining notes are on the crystal's structure and ground state.", "The ground state's bands, in r²SCAN+rVV10, touch or overlap only slightly, and that functional can close a real gap."]}, "run_times": {"this_property": ["r²SCAN+rVV10 single point with electric field gradients (12 atoms, 729 k-points): 90 s on 4 vCPUs (Intel Xeon).", "r²SCAN+rVV10 single point with electric field gradients on a coarser k-mesh as a check (12 atoms, 288 k-points): 47 s on 4 vCPUs (Intel Xeon).", "r²SCAN+rVV10 single point (12 atoms, 144 k-points): 27 s on 4 vCPUs (AMD EPYC).", "Together these used 11 vCPU-minutes."]}}